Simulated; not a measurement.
{"formula": "Y2Pd3AgSi4", "space_group": "P-4m2", "property": "electric field gradients and quadrupole couplings", "method": {"name": "r²SCAN", "program": "our DFT code", "known_error": "In our tests on 74 crystals, 83 quadrupole couplings of various elements lay typically 10% from the measured ones, and within 25% four times in five, though small ones can be far off."}, "notes": ["The gradients are for atoms at rest. Vzz is the tensor's principal value of largest size. A coupling is the size of eQVzz/h, for the isotope's tabulated quadrupole moment Q (Stone, IAEA, INDC(NDS)-0833, 2021). A site's number counts its element's sites in the structure's order."], "caution": "Some of these results are doubtful; see the notes after them.", "structure": {"cell": {"a": 4.157, "c": 10.073}, "sites": [["Y", "2g", 0, 0.5, 0.2542], ["Pd", "1a", 0, 0, 0], ["Pd", "2g", 0, 0.5, 0.6215], ["Ag", "1b", 0.5, 0.5, 0], ["Si", "1c", 0.5, 0.5, 0.5], ["Si", "1d", 0, 0, 0.5], ["Si", "2g", 0, 0.5, 0.8583]], "relaxed_in": "r²SCAN", "starting_structure": "a guess, made by putting other elements into a known structure and scaling its cell"}, "values": {"sites": {"Y": {"Vzz_1e21_V_per_m2": 2.83, "asymmetry": 0.23}, "Pd1": {"Vzz_1e21_V_per_m2": -2.36, "asymmetry": 0.0, "Vzz_axis": "along c", "isotope": "105Pd", "quadrupole_coupling_size_MHz": 37.6, "highest_NQR_line_MHz": 11.3}, "Pd2": {"Vzz_1e21_V_per_m2": -0.43, "asymmetry": 0.42, "Vzz_axis": "along c (towards a neighbouring Si)", "isotope": "105Pd", "quadrupole_coupling_size_MHz": 6.79, "highest_NQR_line_MHz": 1.97}, "Ag": {"Vzz_1e21_V_per_m2": -1.38, "asymmetry": 0.0}, "Si1": {"Vzz_1e21_V_per_m2": -2.91, "asymmetry": 0.0}, "Si2": {"Vzz_1e21_V_per_m2": -2.91, "asymmetry": 0.0}, "Si3": {"Vzz_1e21_V_per_m2": -0.38, "asymmetry": 0.53}}}, "ground_state": {"method": "r²SCAN", "program": "our DFT code", "energy_above_hull_meV_per_atom": 66, "magnetic_order": "none"}, "notes_on_the_results": {"notes": ["At Pd2, a coarser mesh of k-points changes the gradient by 20%.", "By Löwdin's projections, Pd1's d orbitals hold 9.29 electrons, and dxy + dx²−y² − (dxz + dyz)/2 − dz² is +0.05, with z along the axis of Vzz; Pd2's d orbitals hold 9.20 electrons, and dxy + dx²−y² − (dxz + dyz)/2 − dz² is −0.03, with z along the axis of Vzz. These counts move charge from anions to cations, so they compare only between sites with like neighbours, and to about 0.03 electron. A positive imbalance makes Vzz more positive, but uneven p orbitals, which aren't counted, often outweigh it.", "The gradient at Pd1 and Pd2 is what is left of large parts that cancel. In our repeats of gradients over 0.3 × 10²¹ V/m² that passed our other checks, our DFT code's and VASP's sizes differed by over a quarter at 3 of 36 sites of Pd and 12 of 55 of Pt.", "At Y, Ag, Si1, Si2 and Si3, a coarser mesh of k-points may change the gradient by up to a quarter, or by 0.04 × 10²¹ V/m² where it is small."]}, "run_times": {"this_property": ["Our DFT code, r²SCAN single point with electric field gradients, 2 runs (10 atoms): 12 s (1,152 k-points) and 24 s (2,250 k-points) on 16 vCPUs (AMD EPYC).", "Our DFT code, r²SCAN single point (10 atoms, 486 k-points): 40 s on 4 vCPUs (Intel Xeon).", "Together these used 12 vCPU-minutes."]}}